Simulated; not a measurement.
{"formula": "Sr4CoTaO8", "space_group": "Cmmm", "property": "electronic permittivity and Born charges", "method": {"name": "HSE06 perturbation theory, with the ions held, on the structure from r²SCAN+U (U = 2.3 eV on Co)", "program": "dft", "known_error": "In our tests of HSE06 on 19 crystals without moments, the electronic permittivity was typically 2% from the measured one, and at worst 35% too low."}, "notes": ["The indices and the reflectance, at normal incidence, hold well below the gap and above the vibrations, and the polarisability is by Clausius and Mossotti's relation. A single permittivity is a mean over directions, and the single index and the reflectance follow from the mean electronic permittivity. The principal indices are listed lowest first, and the birefringence is their spread.", "Tensors have x along a and y in the plane of a and b, and a Born tensor is that of the atom at its site's listed position, with a row for each direction of the field. An element's sites are numbered in the structure's order.", "The structure's stability wasn't tested in HSE06.", "The values leave out spin–orbit coupling.", "The remaining notes are on the crystal's structure and ground state.", "In a compound of low-spin Fe, Co or Ni without moments, the gap in r²SCAN+U can be too wide as well as too narrow."], "values": {"electronic_permittivity": 4.16, "refractive_index": 2.04, "principal_refractive_indices": [2.038, 2.04, 2.041], "birefringence": 0.003, "reflectance_below_the_gap": 0.117, "electronic_polarisability_Å3_per_formula_unit": 23.1, "electronic_permittivity_tensor": [[4.16, 0, 0], [0, 4.16, 0], [0, 0, 4.15]], "born_charges_e": [{"site": "Sr1", "mean": 2.5, "tensor": [[2.36, 0, 0], [0, 2.73, 0], [0, 0, 2.41]]}, {"site": "Sr2", "mean": 2.49, "tensor": [[2.45, 0, 0], [0, 2.63, 0], [0, 0, 2.4]]}, {"site": "Co", "mean": 2.76, "tensor": [[2.9, 0, 0], [0, 2.47, 0], [0, 0, 2.91]]}, {"site": "Ta", "mean": 6.74, "tensor": [[7.35, 0, 0], [0, 5.64, 0], [0, 0, 7.23]]}, {"site": "O1", "mean": -2.27, "tensor": [[-1.85, 0, 0], [0, -3.13, 0], [0, 0, -1.84]]}, {"site": "O2", "mean": -2.51, "tensor": [[-1.92, 0, 0], [0, -3.65, 0], [0, 0, -1.95]]}, {"site": "O3", "mean": -2.48, "tensor": [[-3.08, 0, -1.44], [0, -1.32, 0], [-1.45, 0, -3.04]]}]}, "structure": {"cell": {"a": 5.462, "b": 12.661, "c": 5.445}, "sites": [["Sr", "4i", 0, 0.3514, 0], ["Sr", "4j", 0, 0.1443, 0.5], ["Co", "2a", 0, 0, 0], ["Ta", "2c", 0.5, 0, 0.5], ["O", "4i", 0, 0.1575, 0], ["O", "4j", 0, 0.3403, 0.5], ["O", "8o", 0.2468, 0, 0.247]], "relaxed_in": "r²SCAN+U (U = 2.3 eV on Co)", "starting_structure": "a calculated one, made by putting other elements into a structure from the Materials Project or the Crystallography Open Database and relaxing it with the learned potential PET-OMat"}, "ground_state": {"method": "r²SCAN+U", "program": "dft", "energy_above_hull_meV_per_atom": 0, "magnetic_order": "none"}, "run_times": {"this_property": ["HSE06 single point (14 atoms, 36 k-points): 15 s on 16 vCPUs (AMD EPYC).", "HSE06 DFPT permittivity and Born charges with their ground state (14 atoms, 36 k-points, further k-points of its own for the field's response): 89 s on 16 vCPUs (AMD EPYC).", "Together these used 28 vCPU-minutes."]}}